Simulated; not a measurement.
{"formula": "BaIn4", "space_group": "P-1", "property": "Bader charges", "method": {"name": "r²SCAN, with Bader's analysis of the density", "program": "our DFT code", "known_error": "In our tests on over 100 crystals, our DFT code's and VASP's mean charges of an element differed by 0.01 e in the median, and by about 0.3 e at most, in perchlorates, where our DFT code's match a calculation with all the electrons."}, "notes": ["Sites are numbered by element in the order of the structure's list, and are given only where an element's atoms differ by 0.05 e or more.", "A Bader charge is not an oxidation state: in a salt it's usually smaller, and in an alloy it also counts how the atoms share the space.", "Our own script averages the atoms' charges, and gives any maximum of the density on a bond between two like atoms of a non-metal or metalloid to those atoms.", "Electrons between the atoms, as in an electride, count as an atom's unless the density has a maximum there."], "caution": "The crystal's structure or ground state is in some doubt; see the notes after the results.", "structure": {"cell": {"a": 5.207, "b": 6.721, "c": 9.672, "alpha": 74.15, "beta": 75.08, "gamma": 69.08}, "sites": [["Ba", "2i", 0.1647, 0.3908, 0.2783], ["In", "2i", 0.1634, 0.7885, 0.9362], ["In", "2i", 0.1627, 0.0402, 0.6338], ["In", "2i", 0.4014, 0.2324, 0.9061], ["In", "2i", 0.4275, 0.725, 0.417]], "relaxed_in": "r²SCAN", "starting_structure": "a calculated one from the Alexandria database"}, "values": {"mean_charges_e": {"Ba": 1.21, "In": -0.3}, "charges_of_unlike_sites_e": {"In1": -0.29, "In2": -0.28, "In3": -0.24, "In4": -0.4}, "mean_basin_volumes_Å3": {"Ba": 28.8, "In": 30.2}}, "ground_state": {"method": "r²SCAN", "program": "our DFT code", "energy_above_hull_meV_per_atom": 39, "magnetic_order": "none"}, "notes_on_the_results": {"notes": ["The remaining notes are on the crystal's structure and ground state.", "The crystal lies 39 meV per atom above another structure of this formula, one from the Materials Project in space group I4/mmm."]}, "run_times": {"this_property": ["Our DFT code, r²SCAN single point with Bader charges (10 atoms, 350 k-points): 64 s on 16 vCPUs (Intel Xeon)."]}}